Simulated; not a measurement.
{"formula": "Sc6BiSb2As3", "space_group": "C2/m", "property": "relaxed structure and formation energy", "method": {"name": "r²SCAN", "program": "dft", "known_error": "On compounds other than oxides and halides in our tests, it missed measured formation enthalpies by 0.06 eV per atom and volumes by 1.6% on average. Its competing phases and elements may have used any of our builds. Put on one zero, their energies agreed within 0.13 meV per atom in nine of ten, but about one magnetic run in fifty ended in another state."}, "notes": ["A learned potential took the relaxation's first steps, and DFT finished it. No distortion of lower symmetry was looked for, except any that an order of spins or orbitals brings, so the crystal may be unstable against one.", "The values with spin–orbit coupling rest on a further run, with no atom moved. All the others leave it out.", "The hull is built from a list of measured and predicted phases of these elements, in the same method. Most of those were relaxed by a learned potential and then loosely by DFT, which in a few left the potential's cell as it was.", "In our tests the cohesive energies of 22 transition metals missed by 0.4 eV per atom on average, and a compound carries its elements' errors in proportion.", "Without spin–orbit coupling, which lowers free atoms of Tl, Pb, Bi and Po, the cohesive energy is too high.", "The states at the Fermi level are averaged over about 0.1 eV.", "A label such as Sc1 counts that element's sites, in the structure's order.", "Our list of phases has no other structure of this formula, so none was compared."], "values": {"formation_energy_eV_per_atom": -1.288, "energy_above_hull_meV_per_atom": 25, "cohesive_energy_eV_per_atom": 4.63, "band_gap_eV": 0.0, "states_at_fermi_level_per_eV_per_atom": 0.16, "unenhanced_sommerfeld_coefficient_mJ_per_K2_per_mol_of_atoms": 0.39, "density_g_per_cm3": 5.67, "volume_Å3_per_atom": 23.09, "magnetic_order": "none", "formation_energy_with_spin_orbit_eV_per_atom": -1.287, "band_gap_with_spin_orbit_eV": 0.0, "states_at_fermi_level_with_spin_orbit_per_eV_per_atom": 0.16, "dimensions_of_bonding": 3, "is_polar": false, "nearest_neighbours_Å": {"Sc–As": 2.74, "Sc–Sb": 2.92, "Sc–Bi": 2.96}, "neighbours": {"Sc1": "3 As (2 at 2.77 and 1 at 2.78 Å) and 3 Sb (1 at 2.92 and 2 at 2.93 Å)", "Sc2": "3 As (1 at 2.74 and 2 at 2.77 Å), 2 Sb at 2.93 Å and 1 Bi at 2.97 Å", "Sc3": "3 As (2 at 2.74 and 1 at 2.76 Å), 1 Sb at 2.93 Å and 2 Bi at 2.96 Å", "Bi": "6 Sc (4 at 2.96 and 2 at 2.97 Å) [octahedron, angles 85 to 95°]", "Sb": "6 Sc (1 at 2.92 and 5 at 2.93 Å) [octahedron, angles 85 to 95°]", "As1 and As2": "6 Sc at 2.74 to 2.78 Å [AsSc₆ octahedron, angles 86 to 94°]"}, "shortest_distances_of_other_pairs_Å": {"Sc–Sc": 3.75, "Bi–Sb": 4.0}, "lowest_mixture_of_other_formulas": [{"formula": "ScAs", "space_group": "Fm-3m", "share_of_atoms": 0.5, "formation_energy_eV_per_atom": -1.593, "structure_is_from": "the Materials Project"}, {"formula": "Sc2BiSb", "space_group": "P6_3/mmc", "share_of_atoms": 0.333, "formation_energy_eV_per_atom": -0.99, "structure_is_by_analogy": true}, {"formula": "ScSb", "space_group": "Fm-3m", "share_of_atoms": 0.167, "formation_energy_eV_per_atom": -1.121, "structure_is_from": "the Materials Project"}], "energy_above_that_mixture_meV_per_atom": 25}, "structure": {"cell": {"a": 17.637, "b": 4.002, "c": 8.105, "beta": 104.35}, "sites": [["Sc", "4i", 0.1628, 0, 0.5943], ["Sc", "4i", 0.1733, 0, 0.0728], ["Sc", "4i", 0.4952, 0, 0.2665], ["Bi", "2a", 0, 0, 0], ["Sb", "4i", 0.3336, 0, 0.6672], ["As", "2c", 0, 0, 0.5], ["As", "4i", 0.3336, 0, 0.1673]], "relaxed_in": "r²SCAN", "before_relaxation": {"source": "a calculated one from the Alexandria database", "space_group": "C2/m", "cell": {"a": 17.702, "b": 4.002, "c": 8.14, "beta": 104.72}, "sites": [["Sc", "4i", 0.1627, 0, 0.5946], ["Sc", "4i", 0.1738, 0, 0.0721], ["Sc", "4i", 0.4948, 0, 0.2679], ["Bi", "2a", 0, 0, 0], ["Sb", "4i", 0.3338, 0, 0.6678], ["As", "2c", 0, 0, 0.5], ["As", "4i", 0.3337, 0, 0.1677]]}}, "notes_on_the_results": {"notes": ["Through its 3 As, each Sc shares edges with 3 Sc, and corners with 9 Sc (Sc–As–Sc 92 to 180°). That count leaves out Bi and Sb.", "The formation energy is relative to hcp Sc (ferromagnetic in r²SCAN, unlike the real metal; the moments lower that metal by about 40 meV per Sc atom), rhombohedral Bi, rhombohedral Sb and black As (not its usual form).", "No lower state came from starting with parallel spins."]}, "run_times": {"relaxation_and_ground_state": ["The learned potential PET-MAD, first guess at the structure, which DFT may not use (12 atoms): 18 s on 4 vCPUs (AMD EPYC).", "r²SCAN single point, 2 runs (12 atoms): 21 s (135 k-points, light settings) and 31 s (36 k-points, spin-polarised) on 4 vCPUs (Intel Xeon).", "r²SCAN single point, 3 runs (12 atoms): from 14 s to 15 s (both of those: 135 k-points, spin-polarised, light settings) on 16 vCPUs (Intel Xeon), summing to 44 s.", "r²SCAN relaxation (12 atoms, 160 k-points, 4 steps): 11 s on 16 vCPUs (AMD EPYC).", "r²SCAN single point with band energies (12 atoms, 160 k-points, bands at 225 k-points): 32 s on 16 vCPUs (Intel Xeon).", "r²SCAN single point with density of states (12 atoms, 80 k-points, 640-point k-mesh for the density of states): 26 s on 16 vCPUs (Intel Xeon).", "r²SCAN+SOC single point with density of states (12 atoms, 80 k-points, 640-point k-mesh for the density of states): 1.8 min on 16 vCPUs (Intel Xeon).", "Together these used 64 vCPU-minutes."]}}